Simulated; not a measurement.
{"material": "amorphous Sb₁₇Se₈₃", "family": "infrared chalcogenide glasses", "design": {"base": "Se", "second": "Sb", "second_percent": 17, "third": null, "third_percent": 0, "fourth": null, "fourth_percent": 0}, "nominal_atomic_percent": {"Sb": 17.0, "Se": 83.0}, "method": "One cell of this glass, which learned potentials quenched from the melt and DFT then relaxed. One cell's values scatter about the glass's. The melts were cooled under a load, which was chosen to bring six trial glasses near their measured densities. So fast a quench leaves more disorder than a real glass has, and the composition may really crystallise or unmix. VASP then calculated the cells in r²SCAN+rVV10 at one k-point, without spin. A cell counts as relaxed if no force is over 0.15 eV/Å. A learned potential proposes how the ions follow a strain or a field, and directions in which it slides are pinned. That can leave one cell's modulus a fifth too high. The moduli are Voigt's averages, an upper bound. Neighbours are counted within 0.4 Å of the sum of their covalent radii but not across four-membered rings, and their means are over the atoms. The mean bond length averages each kind of bond's median. The formation energy is from the elements' crystals and molecules, whose runs had their own cutoff and k-meshes, with no correction. The electrons' responses are plain r²SCAN's. The spectrum is of independent electrons on a finer mesh, with the empty bands raised by HSE06's shift. Tauc's line is fitted where α is 100,000 to 400,000 per cm. The index is at 1550 nm, from that spectrum alone. The index leaves out the defects' absorption, below the Tauc gap or under 0.25 eV in r²SCAN. A nearly gapless cell's index can be a fifth from the others'.", "check_against_measurements": {"summary": "Against measurements on chalcogenide films and glasses, this method's mean error, and its root-mean-square error in a change, were: density 3% low and 4% (32 cases, and 1 with no value); Young's modulus 14% low and 20% (32 cases); index 7% high and 11% (18 cases); dielectric constant κ 4% high and 24% (8 cases, and 2 with no value); Tauc gap 22% low and 29% (27 cases). Over amorphous materials of all sorts, they were 1% high and 2% for 50 bond lengths, and 1% high and 13% for 53 coordination numbers. Between like materials the Tauc gap did no better than predicting no change. There were too few cases to judge dielectric constant κ. No formation energy or thermal conductivity was compared.", "properties": {"density": {"bar": "met", "least_change_taken_as_resolved": "10%"}, "Young's modulus": {"bar": "missed, with an error in a change of 20%, against a bar of 13% and 44% for predicting no change", "least_change_taken_as_resolved": "22%"}, "refractive index": {"bar": "missed, with an error in a change of 11%, against a bar of 3.5% and 22% for predicting no change", "least_change_taken_as_resolved": "13%"}, "mean bond length": {"bar": "missed, with an error in a change of 2.7% among films, against a bar of 2% and 22% for predicting no change", "least_change_taken_as_resolved": "4%"}, "mean coordination number": {"bar": "missed, with an error in a change of 13% (15% among films), against a bar of 10% and 69% for predicting no change", "least_change_taken_as_resolved": "17%"}}, "failed": {"Tauc gap, between like materials": "an error in a change of 29%, against a bar of 9% and 24% for predicting no change"}}, "atoms_in_the_cell": {"Sb": 16, "Se": 81}, "density_g_per_cm3": 4.649, "youngs_modulus_gpa": 12.755, "mean_bond_length_angstrom": 2.498, "formation_energy_ev_per_atom": -0.001, "bulk_modulus_gpa": 11.331, "shear_modulus_gpa": 4.859, "failures": [], "structure_from_the_learned_potential": {"cubic_cell_side_angstrom": 14.224, "positions_angstrom": {"Sb": [[11.152, 11.635, 11.712], [11.271, 1.118, 11.974], [8.825, 2.324, 3.992], [5.12, 13.913, 1.151], [12.969, 1.929, 4.806], [6.672, 0.25, 10.853], [0.782, 12.123, 11.258], [2.042, 9.448, 4.519], [8.112, 12.189, 8.113], [14.117, 1.309, 8.935], [12.984, 2.165, 1.176], [12.466, 8.01, 11.831], [13.116, 5.026, 9.511], [3.024, 2.716, 7.835], [7.451, 12.905, 4.201], [1.614, 5.693, 4.93]], "Se": [[12.477, 3.136, 13.055], [10.919, 7.665, 7.129], [11.467, 4.772, 4.167], [5.36, 12.005, 5.457], [3.613, 9.385, 10.97], [2.983, 9.414, 6.989], [13.332, 11.887, 9.284], [8.112, 12.304, 10.717], [8.456, 4.912, 7.714], [6.725, 5.231, 13.582], [0.069, 3.141, 6.618], [2.213, 4.115, 1.682], [0.045, 13.368, 3.898], [7.797, 0.937, 6.099], [3.461, 7.362, 3.942], [0.037, 6.277, 12.738], [11.65, 7.655, 3.122], [9.621, 14.223, 7.284], [9.077, 2.488, 13.329], [1.807, 6.251, 7.462], [2.79, 1.741, 13.848], [8.745, 1.794, 9.811], [9.98, 6.748, 14.183], [9.823, 10.538, 13.725], [1.0, 0.694, 0.751], [3.899, 13.924, 5.359], [4.756, 12.983, 12.289], [3.187, 12.662, 2.482], [1.547, 2.976, 10.051], [12.889, 8.807, 1.424], [13.434, 11.294, 2.902], [5.504, 2.34, 8.598], [0.174, 8.333, 10.059], [11.14, 11.462, 2.823], [8.79, 7.146, 8.186], [14.209, 8.051, 5.123], [6.218, 9.483, 8.484], [6.289, 4.051, 1.302], [0.797, 7.844, 1.811], [5.52, 8.569, 12.027], [5.381, 10.003, 2.244], [8.928, 8.505, 12.958], [14.123, 4.436, 1.839], [3.746, 3.873, 5.025], [10.312, 0.274, 3.434], [13.956, 0.26, 11.545], [3.819, 5.249, 8.066], [1.579, 7.675, 13.807], [9.406, 0.108, 1.215], [11.159, 5.981, 10.89], [10.381, 10.861, 8.155], [8.387, 3.539, 11.303], [13.41, 10.963, 12.956], [3.25, 0.523, 11.868], [11.343, 13.672, 0.026], [4.836, 5.026, 12.111], [8.314, 10.179, 4.768], [13.817, 9.774, 8.301], [7.945, 5.869, 4.209], [5.062, 8.455, 6.552], [10.53, 10.756, 5.054], [2.086, 13.126, 6.595], [2.699, 2.554, 3.373], [6.831, 11.795, 1.576], [12.176, 5.731, 7.098], [5.647, 14.217, 8.351], [10.749, 3.967, 2.098], [2.37, 14.002, 8.739], [2.309, 11.474, 0.707], [5.921, 6.608, 10.8], [11.834, 2.75, 9.472], [9.538, 7.693, 2.086], [6.111, 0.914, 3.247], [12.858, 13.717, 5.777], [4.679, 10.883, 9.451], [10.703, 3.037, 5.764], [10.301, 9.634, 10.179], [4.061, 9.737, 0.418], [6.115, 5.894, 2.817], [6.824, 4.716, 6.049], [7.262, 0.95, 13.49]]}}, "structure_relaxed_by_dft": {"cubic_cell_side_angstrom": 14.392, "positions_angstrom": {"Sb": [[11.402, 11.664, 11.841], [11.769, 0.83, 12.046], [9.026, 3.0, 2.577], [4.772, 14.307, 1.653], [12.771, 1.711, 4.695], [6.98, 0.144, 11.249], [0.88, 12.133, 11.19], [1.904, 9.35, 4.501], [8.341, 11.946, 7.986], [14.107, 1.25, 8.721], [13.406, 2.078, 0.996], [12.738, 7.962, 11.954], [13.191, 4.942, 9.464], [2.951, 1.912, 7.664], [7.724, 13.669, 4.25], [1.395, 5.624, 5.084]], "Se": [[12.793, 2.988, 13.049], [10.815, 7.444, 7.412], [11.679, 4.838, 4.062], [5.884, 12.441, 5.72], [3.708, 9.36, 11.256], [2.89, 9.395, 7.096], [13.612, 11.9, 9.204], [8.343, 12.463, 11.006], [8.053, 4.881, 7.585], [6.16, 4.32, 0.161], [14.217, 2.873, 6.473], [2.307, 4.081, 1.634], [14.226, 13.612, 4.514], [8.263, 1.06, 6.184], [3.277, 7.169, 4.117], [0.269, 6.333, 12.799], [12.032, 7.733, 2.812], [9.746, 14.172, 7.506], [9.203, 2.087, 13.902], [1.87, 6.276, 7.63], [2.734, 2.127, 13.602], [8.57, 2.212, 10.442], [9.983, 6.951, 14.189], [10.202, 10.663, 13.977], [1.304, 0.806, 0.56], [4.112, 14.07, 5.557], [4.777, 13.555, 12.481], [3.07, 12.801, 3.004], [1.547, 2.908, 9.65], [13.216, 9.152, 1.295], [13.398, 11.826, 2.959], [5.398, 2.434, 8.502], [0.165, 8.261, 10.061], [11.148, 11.683, 3.274], [8.779, 6.847, 8.561], [14.203, 8.147, 5.153], [6.189, 9.307, 8.602], [5.275, 5.433, 2.027], [0.836, 7.977, 1.725], [5.511, 8.623, 12.554], [5.558, 10.538, 2.323], [8.934, 8.842, 13.205], [0.008, 4.439, 1.661], [3.574, 3.923, 5.087], [10.236, 0.653, 2.808], [14.305, 0.171, 11.556], [4.085, 5.897, 7.819], [1.773, 7.711, 13.931], [9.977, 13.699, 0.87], [11.424, 5.902, 11.037], [10.663, 10.79, 8.321], [8.658, 3.684, 12.221], [13.784, 10.853, 12.845], [3.269, 0.816, 11.702], [12.125, 13.687, 14.282], [4.905, 4.988, 12.686], [8.561, 10.668, 5.453], [13.957, 9.71, 8.296], [8.327, 6.032, 4.062], [4.815, 8.256, 6.731], [10.866, 10.315, 5.261], [2.347, 13.012, 6.652], [2.64, 2.533, 3.387], [6.623, 12.388, 1.312], [12.025, 5.491, 7.119], [6.069, 0.221, 8.769], [11.169, 4.315, 1.764], [2.591, 13.902, 8.835], [2.444, 11.9, 0.921], [6.178, 6.596, 11.556], [11.97, 2.598, 9.514], [9.865, 7.839, 1.993], [6.143, 1.247, 3.496], [12.305, 13.85, 5.955], [4.804, 10.775, 9.693], [10.143, 3.16, 5.066], [10.377, 9.707, 10.402], [3.99, 9.988, 0.742], [6.731, 7.132, 2.73], [6.707, 5.293, 5.712], [7.094, 0.961, 13.786]]}}, "run_times": ["melt and quench on a learned NEP in LAMMPS, and an anneal on PET-MAD-S 1.6, 6 runs (97 to 104 atoms): 671 to 757 s each on 4 vCPUs (Intel Xeon).", "r²SCAN+rVV10 relaxation in VASP, 6 runs (97 to 104 atoms): 1,001 to 2,641 s each on 16 vCPUs (AMD EPYC).", "r²SCAN response to a field in VASP, with no result: 106 s on 16 vCPUs (AMD EPYC).", "r²SCAN+rVV10 elastic constants in VASP, 6 runs (97 to 104 atoms): 689 to 1,802 s each on 16 vCPUs (AMD EPYC, Intel Xeon).", "HSE06 levels in VASP, 4 runs (97 to 104 atoms): 178 to 283 s each on 16 vCPUs (AMD EPYC).", "r²SCAN optical spectrum in VASP, 4 runs (97 to 104 atoms): 422 to 832 s each on 16 vCPUs (AMD EPYC, Intel Xeon).", "r²SCAN response to a field in VASP, 3 runs (97 to 103 atoms): 1,496 to 2,870 s each on 16 vCPUs (AMD EPYC, Intel Xeon).", "r²SCAN+rVV10 force constants in VASP, 2 runs (97 to 103 atoms): 757 to 1,055 s each on 16 vCPUs (AMD EPYC).", "r²SCAN+rVV10 force constants in VASP, with no result: 399 s on 16 vCPUs (AMD EPYC)."]}